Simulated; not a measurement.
{"title": "CHF₃ adding across the Si–N back bond (to *NH) of (*N)₂(*NH)SiF, on β-Si₃N₄(0001) with 6.0 F and 6.0 NH per nm²", "sort": "addition across a back bond", "process": "chemical etching, by neutral molecules or atoms in a vacuum, with no ions, light or solvent", "equation": "(*N)₂(*NH)SiF + CHF₃(g) → (*N)₂SiF₂···*NH(CHF₂)", "notation": "A star marks an atom that is bound to the rest of the solid, a dot a dangling bond, and (g) one molecule or atom in the gas.", "surface": "β-Si₃N₄(0001) with 6.0 F and 6.0 NH per nm².", "molecules": ["CHF₃, trifluoromethane"], "series": [{"series": "A molecule breaks one of a surface atom's bonds (the proton's relay: none; the surface: β-Si₃N₄(0001) with 6.0 F and 6.0 NH per nm²; the site: 1; the bond: to *NH (a back bond); the atom's end groups: F; the atom's bonds to the solid: 3)", "what_changes": "the etchant", "here": "CHF₃"}, {"series": "A molecule breaks one of a surface atom's bonds (the etchant: CHF₃; the proton's relay: none; the atom's end groups: F; the atom's bonds to the solid: 3; the kind of bond: one to the solid)", "what_changes": "the surface and its site", "here": "β-Si₃N₄(0001) with 6.0 F and 6.0 NH per nm²; site 1; (*N)₂(*NH)SiF; bond to *NH (a back bond)"}, {"series": "A molecule breaks one of a surface atom's bonds (the etchant: CHF₃; the proton's relay: none; the surface: β-Si₃N₄(0001) with 6.0 F and 6.0 NH per nm²; the site: 1; the atom's end groups at first: F; the kind of bond: one to the solid; the earlier steps' gas: HF)", "what_changes": "the number of earlier steps on that atom", "here": "0, (*N)₂(*NH)SiF, bond to *NH (a back bond)"}], "method": {"slab": "The slab was cut from the bulk crystal, with five atomic planes. Its lowest layers are held at the bulk's places, and their cut bonds are capped with H. Its top was annealed with the learned potential PET-MAD-S 1.6, and r²SCAN+rVV10 then chose among several forms. For this record DFT relaxed all but the 60 held atoms of the slab's 141 (Si₄₅N₆₀H₂₇F₉), in a periodic cell of 13.16 by 13.16 Å at 120° (1.50 nm²) that is 25 Å high. The cell's sides and the held atoms' places were set beforehand, with our DFT code, another plane-wave PAW code.", "dft": "Plane-wave PAW DFT in VASP 6.6.1, with a cutoff of 500 eV, the Γ point alone, Gaussian smearing of 0.01 eV and a dipole correction. Each gas is one molecule in a box, at the same cutoff. The PAW datasets are VASP's C_GW_new, F_GW_new, H_GW, N_GW_new and Si, whose projectors are applied in real space on slabs. Structures were converged on r²SCAN+rVV10's own forces, to 0.03 eV/Å unless a doubt says otherwise, by our optimiser, in which a learned potential only chooses the next point. Each energy is then a single point from a fresh start, with its total moment held at a whole number. Where a closed shell on a slab had orbitals that polarise easily, or a narrow gap, a start with opposed moments was tried too, and a triplet if that won, if the gap was narrow or, in r²SCAN+rVV10, if one atom had filled and empty levels close together. A molecule with a small gap was tried at other total moments. Other methods began from r²SCAN+rVV10's moments, and on a slab kept an open shell's total. The lowest state is given, and that search can miss a lower one. The values in HSE06-D3(BJ), rev-vdW-DF2 and RPBE are such single points on r²SCAN+rVV10's structures, and not those methods' own minima or saddles. RPBE has no dispersion term, so can put a state that dispersion binds, as it does a large adsorbed molecule, far too high. Short launches in RPBE start each run, seed its spins, and print the charges of r²SCAN+rVV10's orbitals, which they then hold still. Their energies and forces, of which VASP can warn, aren't used. HSE06's exact exchange is on VASP's coarser grid (PRECFOCK = Fast), which by an estimate puts about 1% of such cases off by 0.02 to 0.05 eV, or over 10% of a small value.", "search": "Paths were searched with the potential PET-MAD (PET-MAD-S 1.6, learned from r²SCAN without spin), with D3(BJ) added. From 1 choice of reacting atoms it relaxed 112 poses with the bonds half made, tried to climb from 17 of them to saddles, and drove the bonds from 10 other starts, and found 10 paths, repeats included. 3 of the lowest paths were then tried in DFT. The record gives one that runs downhill from the gas if there is one, and otherwise the lowest, preferring those without side reactions. Each saddle has a negative curvature in DFT, and was followed down on both sides. A lower path, or another reaction altogether, may exist. Any barrier between the gas and the path's start wasn't searched for in DFT. Beside those counts, a second search from 40 new starts, with another learned potential, offered DFT one further path. The lowest product was also sought by a second search, from new starts.", "clusters": "A value “on a cluster” is the slab's in HSE06-D3(BJ), plus the named method's less HSE06-D3(BJ)'s on CH9F4N3Si2, which is cut from each structure around the reacting atoms, with H on its 7 cut bonds. A gas is its own cluster. Those runs are PySCF's, all-electron and scalar-relativistic (X2C), with density fitting and no counterpoise correction. The functionals are in x2c-TZVPPall with added diffuse functions, and the VV10 and rVV10 terms are evaluated on densities that were converged without them. CCSD(T) is on restricted Hartree–Fock orbitals in x2c-TZVPPall, with a frozen core, and without the empty natural orbitals that MP2 and HSE06 hardly fill. MP2 adds those orbitals and the step to x2c-QZVPPall with diffuse functions, without extrapolating. Whatever the cluster leaves out, such as most of a molecule's binding by dispersion, stays the hybrid's. As a test of the cut, the change from r²SCAN+rVV10 to HSE06-D3(BJ) in the barrier differs by 0.02 eV between cluster and slab, or 0% of that value. In six steps of deposition, ωB97M-V's values on a cluster lay a mean 0.07 eV (6%) from its values on the whole slab in our DFT code, mostly binding more, and 0.19 eV (25%) for one adsorption.", "zero_point_terms": "They are harmonic, from the vibrations of 12 atoms at and around the reacting bonds, with all the others held. DFT's are from central differences of 0.03 Å, which soften the turning of an X–H, so that a free H₂'s or HF's reads up to about 200i cm⁻¹. "}, "known_errors": ["Where 17 saddles from the same search were set against experiments, mostly for small molecules on silicon and metals, r²SCAN+rVV10's energy from the gas was off by 0.38 eV on average (70% of their mean size), and too low in 16. Against seven measured activation energies of eliminations from silanes, halodisilanes and germanes in the gas, r²SCAN+rVV10 with zero-point terms was off by 0.18 eV on average (8%), and missed our mark on the changes between like reactions (0.28 eV off, or about 100% of their mean size). On those molecules ωB97M-V (7%) and CCSD(T) (5%) met our marks. The highest step of one atom's removal didn't predict the measured activation energies of eight whole etches of Si and SiO₂, and missed our mark. Three of those, all by halogens or their atoms, had a stage for which no path to a stable product was found, and the other five were off by 0.8 eV on average (about 80%). These checks, and any counts of repeated searches, are from calculations in our DFT code, another code. The quickest 26 of 28 steps that were searched afresh in both codes had the same sort of outcome, though in one a search found only a part of the path. Their r²SCAN+rVV10 barriers and other energies differed by a mean 0.018 eV (under 2%), and by at most 0.05 eV but for two reaction energies (0.13 and 0.28 eV), whose searches probably found different products. The other 2 weren't compared.", "In a random 44 steps with a whole barrier, a harder search from another seed moved that by a mean 0.04 eV (3%), and lowered no highest saddle by over 0.05 eV, but in two it found only a barrier 0.3 or 0.5 eV (5 or 48%) higher. Of eight with a partial or stray path, it lowered one by 1.05 eV (75% of those barriers' mean). Of 11 with no barrier, it gave a saddle in one. ", "Energies are electronic ones, extrapolated to no smearing, with no zero-point, thermal or entropy terms and no spin–orbit coupling. They hold for this slab and coverage, and the slab's size wasn't varied for this case."], "reacting_bonds": {"mechanism_searched": "The reacting Si atom gains F, and its N gains CHF₂. The learned potential found no product in which those two stay apart, so they may keep a dative bond (···).", "site_and_mechanism": "directly", "bonds_to_form": ["Si85–F144", "N99–C142"], "bonds_to_break": ["F144–C142"], "bonds_free_to_break_or_stay": ["Si85–N99"]}, "outcome": "One saddle was found on the path.", "values": [{"quantity": "barrier", "definition": "The energy of the saddle less that of the path's start.", "eV": {"r²SCAN+rVV10": 3.65, "CCSD(T) on a cluster": 4.03, "HSE06-D3(BJ)": 4.01, "rev-vdW-DF2": 3.56, "RPBE": 4.22, "ωB97M-V on a cluster": 4.0}, "agreement": "The slab's 3 methods with dispersion span 0.45 eV, or 12% of r²SCAN+rVV10's value.", "zero_point_term_to_add_eV": {"r²SCAN+rVV10": -0.02}}, {"quantity": "saddle's energy from the gas", "definition": "The energy of the saddle less that of the reactants apart. It's negative where the saddle lies below the gas's level.", "eV": {"r²SCAN+rVV10": 3.3, "CCSD(T) on a cluster": 3.8, "HSE06-D3(BJ)": 3.79, "rev-vdW-DF2": 3.33, "RPBE": 4.47, "ωB97M-V on a cluster": 3.76}, "agreement": "The slab's 3 methods with dispersion agree on the sign, and span 0.49 eV, or 15% of r²SCAN+rVV10's value. RPBE, without dispersion, has the same sign as r²SCAN+rVV10.", "zero_point_term_to_add_eV": {"r²SCAN+rVV10": 0.01}}, {"quantity": "reverse barrier", "definition": "The energy of the saddle less that of the path's end.", "eV": {"r²SCAN+rVV10": 0.5, "CCSD(T) on a cluster": 0.77, "HSE06-D3(BJ)": 0.69, "rev-vdW-DF2": 0.41, "RPBE": 0.19, "ωB97M-V on a cluster": 0.8}, "agreement": "The slab's 3 methods with dispersion span 0.28 eV, or 56% of r²SCAN+rVV10's value.", "zero_point_term_to_add_eV": {"r²SCAN+rVV10": -0.08}}, {"quantity": "largest rise", "definition": "Each method's own largest rise from one state to a later one, between the reactants and the products, among the states that it calculated. In r²SCAN+rVV10 it's from the path's start to the saddle.", "eV": {"r²SCAN+rVV10": 3.65, "CCSD(T) on a cluster": 4.03, "HSE06-D3(BJ)": 4.01, "rev-vdW-DF2": 3.56, "RPBE": 4.47, "ωB97M-V on a cluster": 4.0}, "agreement": "The slab's 3 methods with dispersion span 0.45 eV, or 12% of r²SCAN+rVV10's value.", "zero_point_term_to_add_eV": {"r²SCAN+rVV10": -0.02}}, {"quantity": "adsorption energy", "definition": "The energy of the path's start less that of the reactants apart. It's negative where the gas binds, before it reacts. Only places near the reacting sites were searched.", "eV": {"r²SCAN+rVV10": -0.35, "CCSD(T) on a cluster": -0.23, "HSE06-D3(BJ)": -0.22, "rev-vdW-DF2": -0.23, "RPBE": 0.25, "ωB97M-V on a cluster": -0.24}, "agreement": "The slab's 3 methods with dispersion agree on the sign, and span 0.13 eV, or 37% of r²SCAN+rVV10's value. RPBE, without dispersion, has the opposite sign to r²SCAN+rVV10.", "zero_point_term_to_add_eV": {"r²SCAN+rVV10": 0.03}}, {"quantity": "reaction energy", "definition": "The energy of the path's end less that of the reactants apart. It's negative where the step releases energy. The product is the minimum in which this path ends, and may not be the lowest.", "eV": {"r²SCAN+rVV10": 2.8, "CCSD(T) on a cluster": 3.03, "HSE06-D3(BJ)": 3.1, "rev-vdW-DF2": 2.92, "RPBE": 4.28, "ωB97M-V on a cluster": 2.96}, "agreement": "The slab's 3 methods with dispersion agree on the sign, and span 0.30 eV, or 11% of r²SCAN+rVV10's value. RPBE, without dispersion, has the same sign as r²SCAN+rVV10.", "zero_point_term_to_add_eV": {"r²SCAN+rVV10": 0.09}}, {"quantity": "reaction energy to the lowest product found", "definition": "The same equation's energy, to the lowest product of a separate search over sites and conformers, which a learned potential proposed and DFT relaxed. No path to that product was calculated. This case's series take this value. Its route or site: directly. In it Si85 is bonded to F133, F144, N79, N94 and N99; N99 is bonded to H132, C142, Si72 and Si85; C142 is bonded to H143, F145, F146 and N99; F144 is bonded to Si85.", "eV": {"r²SCAN+rVV10": 1.68, "HSE06-D3(BJ)": 1.94, "rev-vdW-DF2": 1.79, "RPBE": 2.99}, "agreement": "The slab's 3 methods with dispersion agree on the sign, and span 0.26 eV, or 15% of r²SCAN+rVV10's value. RPBE, without dispersion, has the same sign as r²SCAN+rVV10."}], "rate_constants": {"about": "log₁₀ of rates in s⁻¹ over one saddle at one site, by harmonic transition-state theory. Each takes its method's energies, and r²SCAN+rVV10's quantum vibrations of the atoms that the zero-point terms cover, with those under 50 cm⁻¹ raised to that. The spread is that of the methods with dispersion. It isn't the whole error, since tunnelling, other paths, anharmonic motion and the other atoms' entropy are left out. None is given where a barrier is too low for the theory, or from a molecule that the method binds by under 3kT. They haven't been checked against measurements, and aren't rates of growth or etching.", "tables": [{"of": "From the gas over the saddle. It's for a free site and an ideal gas at 1 Torr, and holds while adsorbed molecules mostly desorb again. None is given where they would mostly fill the site.", "rates": [{"celsius": 25, "log10_per_second": {"r²SCAN+rVV10": -56.4, "CCSD(T) on a cluster": -64.9, "HSE06-D3(BJ)": -64.7, "rev-vdW-DF2": -56.9, "RPBE": -76.2, "ωB97M-V on a cluster": -64.2}, "spread_in_decades": 8.5}, {"celsius": 250, "log10_per_second": {"r²SCAN+rVV10": -32.1, "CCSD(T) on a cluster": -37.0, "HSE06-D3(BJ)": -36.9, "rev-vdW-DF2": -32.4, "RPBE": -43.4, "ωB97M-V on a cluster": -36.6}, "spread_in_decades": 4.9}, {"celsius": 600, "log10_per_second": {"r²SCAN+rVV10": -19.1, "CCSD(T) on a cluster": -22.0, "HSE06-D3(BJ)": -21.9, "rev-vdW-DF2": -19.2, "RPBE": -25.8, "ωB97M-V on a cluster": -21.7}, "spread_in_decades": 2.9}]}, {"of": "From the path's start over the saddle. The molecule can desorb instead, so this doesn't rank gases by how readily they react.", "rates": [{"celsius": 25, "log10_per_second": {"r²SCAN+rVV10": -50.7, "CCSD(T) on a cluster": -57.1, "HSE06-D3(BJ)": -56.8, "rev-vdW-DF2": -49.1, "RPBE": null, "ωB97M-V on a cluster": -56.5}, "spread_in_decades": 8.0}, {"celsius": 250, "log10_per_second": {"r²SCAN+rVV10": -24.4, "CCSD(T) on a cluster": -28.0, "HSE06-D3(BJ)": -27.9, "rev-vdW-DF2": -23.5, "RPBE": null, "ωB97M-V on a cluster": -27.7}, "spread_in_decades": 4.5}, {"celsius": 600, "log10_per_second": {"r²SCAN+rVV10": -10.4, "CCSD(T) on a cluster": null, "HSE06-D3(BJ)": null, "rev-vdW-DF2": null, "RPBE": null, "ωB97M-V on a cluster": null}}]}, {"of": "Backwards from the path's end over the saddle.", "rates": [{"celsius": 25, "log10_per_second": {"r²SCAN+rVV10": 5.6, "CCSD(T) on a cluster": 1.0, "HSE06-D3(BJ)": 2.4, "rev-vdW-DF2": 7.1, "RPBE": 10.8, "ωB97M-V on a cluster": 0.5}, "spread_in_decades": 6.6}, {"celsius": 250, "log10_per_second": {"r²SCAN+rVV10": 8.9, "CCSD(T) on a cluster": 6.2, "HSE06-D3(BJ)": 7.0, "rev-vdW-DF2": 9.7, "RPBE": 11.9, "ωB97M-V on a cluster": 6.0}, "spread_in_decades": 3.7}, {"celsius": 600, "log10_per_second": {"r²SCAN+rVV10": 10.6, "CCSD(T) on a cluster": 9.1, "HSE06-D3(BJ)": 9.5, "rev-vdW-DF2": 11.2, "RPBE": null, "ωB97M-V on a cluster": 8.9}, "spread_in_decades": 2.3}]}]}, "states": {"about": "All of these are r²SCAN+rVV10's, unless a key names another method. An atom's number is its place in the cell, and a bonded neighbour is any atom within about 1.3 times the sum of the covalent radii, which at a saddle can be a mere contact. Energies count from the surface before the step, with any arriving gas far away. An imaginary wavenumber is from DFT's curvature along a direction that the optimiser's model gave, so its size is roughly a lower limit. Stiff vibrations are the harmonic ones above 1300 cm⁻¹, of the atoms around the reacting bonds alone. A slab's gap and edges are those of the whole thin slab at its k-points, surface states and underside included, so they aren't the material's own. Where a molecule has no bound empty level, its LUMO is a state of its box. The dipole is the whole cell's, and is positive where its positive end is on top. Bader's charges are from VASP's smooth valence density, in basins that critic2 found, and in tests lay up to 0.23 e from those of our DFT code (about 6% of Si's, and 10% of H's). ", "in_order": [{"state": "the surface before the step", "is": "a minimum", "lengths_Å": {"Si85–N99": 1.69}, "stiff_vibrations_per_cm": [3535], "bonded_neighbours_Å": {"Si85": "F133 1.60, N99 1.69, N94 1.71, N79 1.72", "N99": "H132 1.01, Si85 1.69, Si72 1.71"}, "bader_charges_e": {"Si85": 3.15, "N99": -2.01}, "gap_eV": {"r²SCAN+rVV10": 4.59, "HSE06-D3(BJ)": 4.98}, "band_edges_from_the_vacuum_eV": {"r²SCAN+rVV10": {"highest_filled": -6.26, "lowest_empty": -1.67}, "HSE06-D3(BJ)": {"highest_filled": -6.93, "lowest_empty": -1.95}}, "dipole_e_Å": -0.95, "angles_deg": {"Si85–N99–Si72": 128}}, {"state": "the arriving gas", "is": "a molecule of CHF₃", "lengths_Å": {"F144–C142": 1.34}, "stiff_vibrations_per_cm": [1368, 1372, 3106], "bonded_neighbours_Å": {"C142": "H143 1.09, F144 1.34, F146 1.34, F145 1.34", "F144": "C142 1.34"}, "bader_charges_e": {"C142": 1.88, "F144": -0.67}, "homo_lumo_gap_eV": {"r²SCAN+rVV10": 9.81, "HSE06-D3(BJ)": 10.62}}, {"state": "the path's start", "is": "a minimum", "energy_eV": -0.35, "lengths_Å": {"Si85–F144": 3.8, "N99–C142": 3.66, "F144–C142": 1.34, "Si85–N99": 1.7}, "stiff_vibrations_per_cm": [1374, 1376, 3147, 3518], "bonded_neighbours_Å": {"Si85": "F133 1.60, N99 1.70, N94 1.71, N79 1.72", "N99": "H132 1.02, Si85 1.70, Si72 1.72", "C142": "H143 1.09, F144 1.34, F145 1.34, F146 1.34", "F144": "C142 1.34"}, "bader_charges_e": {"Si85": 3.15, "N99": -2.01, "C142": 1.84, "F144": -0.67, "sum over the atoms from the gas": -0.01}, "gap_eV": {"r²SCAN+rVV10": 4.6, "HSE06-D3(BJ)": 4.98}, "dipole_e_Å": -1.24}, {"state": "the saddle", "is": "a saddle", "energy_eV": 3.3, "lengths_Å": {"Si85–F144": 1.7, "N99–C142": 2.21, "F144–C142": 2.51, "Si85–N99": 1.83}, "angles_deg": {"C142–F144–Si85": 84, "N99–Si85–F144": 84, "F144–C142–N99": 60, "Si85–N99–C142": 91}, "stiff_vibrations_per_cm": [1334, 1443, 3092, 3415], "bonded_neighbours_Å": {"Si85": "F133 1.64, F144 1.70, N94 1.72, N99 1.83, N79 1.88", "N99": "H132 1.02, Si72 1.83, Si85 1.83", "C142": "H143 1.09, F146 1.28, F145 1.28", "F144": "Si85 1.70"}, "bader_charges_e": {"Si85": 3.19, "N99": -1.71, "C142": 1.53, "F144": -0.86, "sum over the atoms from the gas": -0.34}, "gap_eV": {"r²SCAN+rVV10": 1.83, "HSE06-D3(BJ)": 2.87}, "dipole_e_Å": -0.86}, {"state": "the path's end", "is": "a minimum", "energy_eV": 2.8, "lengths_Å": {"Si85–F144": 1.66, "N99–C142": 1.49, "F144–C142": 2.53, "Si85–N99": 2.05}, "stiff_vibrations_per_cm": [1416, 1540, 3245, 3356], "bonded_neighbours_Å": {"Si85": "F133 1.64, F144 1.66, F145 2.25, N94 1.72, N79 1.86, N99 2.05", "N99": "H132 1.03, C142 1.49, Si72 1.89, Si85 2.05", "C142": "H143 1.07, F146 1.33, F145 1.37, N99 1.49", "F144": "Si85 1.66"}, "bader_charges_e": {"Si85": 3.18, "N99": -1.6, "C142": 1.48, "F144": -0.85, "sum over the atoms from the gas": -0.54}, "gap_eV": {"r²SCAN+rVV10": 4.58, "HSE06-D3(BJ)": 4.99}, "dipole_e_Å": -1.19, "other_bonds_since_the_reactants": "Si85–F145 formed"}]}, "structures": {"about": "Positions in Å of the reacting groups and the atoms that hold them, with the vacuum along +z. The minima and saddles are r²SCAN+rVV10's. The slab is periodic in its plane, so two bonded atoms may be printed a cell apart.", "the path's start": "Si72 -1.16 2.40 11.57; N79 2.00 1.40 11.53; Si85 1.56 2.23 12.97; N94 2.20 3.81 13.13; N99 -0.14 2.34 12.95; H132 -0.59 2.63 13.81; F133 2.07 1.41 14.24; C142 0.01 0.00 15.76; H143 0.01 0.01 14.67; F144 -0.10 1.25 16.25; F145 1.14 -0.54 16.24; F146 -1.03 -0.72 16.23", "the saddle": "Si72 -1.14 2.32 11.61; N79 1.95 1.42 11.61; Si85 1.69 2.23 13.29; N94 2.26 3.83 13.01; N99 -0.13 2.10 13.12; H132 -0.51 2.74 13.82; F133 2.81 1.19 13.91; C142 -0.19 0.60 14.75; H143 -0.77 -0.09 14.13; F144 1.33 2.59 14.91; F145 0.95 0.15 15.12; F146 -0.73 1.31 15.67", "the path's end": "Si72 -1.18 2.35 11.60; N79 1.94 1.39 11.66; Si85 1.87 2.19 13.33; N94 2.30 3.82 12.97; N99 -0.18 2.19 13.19; H132 -0.42 3.01 13.76; F133 3.06 1.22 13.91; C142 -0.35 1.06 14.13; H143 -0.95 0.24 13.77; F144 1.50 2.60 14.90; F145 0.86 0.42 14.29; F146 -0.70 1.49 15.34"}, "notes_on_the_results": {"doubts": ["The crystal's own narrow channels run straight through the slab, to its held back. Its lowest empty level lies at its back."]}, "run_times": ["search for the lowest product with the learned potential PET-MAD and D3(BJ), 2 runs (146 atoms): 515 to 681 s each on 16 vCPUs (AMD EPYC).", "search for the step's paths with the learned potential PET-MAD and D3(BJ) (146 atoms): 4,180 s on 16 vCPUs (AMD EPYC).", "starts for a second search with the learned potential PET-MAD and D3(BJ) (146 atoms): 658 s on 8 vCPUs (AMD EPYC).", "searches for saddles and their ends with a learned potential, and not DFT (146 atoms): 78 s on one shared H100.", "single points on a second search's paths with the learned potential PET-MAD and D3(BJ) (146 atoms): 85 s on 4 vCPUs (AMD EPYC).", "first guesses at the step's saddles with the learned potential PET-MAD and D3(BJ) (146 atoms): 672 s on 16 vCPUs (AMD EPYC).", "relaxations with a learned potential, and not DFT (146 atoms): 62 s on one shared H100.", "checks of the proposed structures with the learned potential PET-MAD and D3(BJ) (146 atoms): 23 s on 8 vCPUs (AMD EPYC).", "single points of a molecule or a capped cluster in HSE06-D3(BJ), ωB97M-V, r²SCAN+rVV10, in a triple-zeta basis, in PySCF, 5 runs (5 to 19 atoms): 31 to 145 s each on 8 vCPUs (AMD EPYC, Intel Xeon).", "CCSD(T) of a molecule or a capped cluster in a triple-zeta basis, with MP2 in a quadruple-zeta one, in PySCF, 2 runs (5 to 14 atoms): 25 to 110 s each on 8 vCPUs (AMD EPYC, Intel Xeon).", "CCSD(T) of a molecule or a capped cluster in a triple-zeta basis, with MP2 in a quadruple-zeta one, in PySCF, 3 runs (19 atoms): 1,033 to 1,904 s each on 16 vCPUs (AMD EPYC, Intel Xeon)."]}